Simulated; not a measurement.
{"material": "amorphous Si₄₁B₃₄Li₂₅ oxide", "nominal_atomic_percent": {"B": 13.85, "Li": 10.18, "O": 59.27, "Si": 16.7}, "how_its_cells_were_made": "The learned potential PET-MAD-S 1.6 cooled 6 melts of about 100 atoms (starting temperature 3900 to 4400 K) at 110 to 120 K/ps, with its pressure corrected to DFT's, to 45% of their starting temperature, and then to 300 K in a few ps. VASP, in r²SCAN+rVV10 without spin, then relaxed each glass's atoms and volume at 0 K. Springs kept the hot anions from pairing. So fast a quench leaves more disorder than a real glass has, and the composition may really crystallise or unmix.", "cell": "Number 1 of 6. One cell's values scatter about the glass's.", "atoms_in_the_cell": {"B": 14, "Li": 10, "O": 60, "Si": 17}, "structure": {"method": "A learned potential's quench, last relaxed in r²SCAN+rVV10 by our DFT code.", "cubic_cell_side_angstrom": 10.875, "positions_angstrom": {"B": [[4.79, 10.23, 7.67], [1.43, 9.32, 1.87], [6.7, 3.48, 8.25], [6.4, 3.13, 2.24], [3.45, 8.15, 7.73], [9.22, 5.95, 1.35], [1.27, 7.88, 6.61], [4.68, 3.29, 7.15], [10.63, 5.57, 3.3], [1.68, 3.64, 9.48], [5.33, 9.24, 1.12], [5.29, 5.62, 6.5], [0.33, 0.7, 1.99], [7.2, 1.58, 4.17]], "Li": [[2.53, 1.94, 0.64], [1.45, 2.81, 3.44], [0.79, 10.44, 10.31], [4.49, 2.68, 10.09], [6.19, 8.21, 9.91], [2.28, 2.85, 6.17], [4.92, 0.74, 2.12], [9.12, 2.58, 2.36], [2.52, 1.26, 8.59], [9.02, 6.79, 9.92]], "O": [[1.12, 5.52, 3.19], [6.45, 8.35, 1.01], [10.55, 1.05, 9.46], [1.9, 5.74, 0.65], [5.06, 3.0, 2.56], [6.24, 5.85, 7.47], [8.88, 6.24, 6.95], [0.35, 3.58, 9.93], [0.58, 10.28, 1.38], [4.74, 0.23, 8.71], [7.1, 7.98, 6.24], [7.47, 3.73, 9.32], [5.14, 6.46, 5.42], [8.21, 6.69, 2.0], [0.48, 1.74, 0.97], [9.87, 0.77, 2.58], [5.88, 1.69, 4.74], [1.21, 1.86, 7.4], [1.19, 10.72, 5.25], [9.36, 4.04, 5.58], [3.34, 6.95, 8.39], [9.56, 10.03, 4.66], [7.55, 5.84, 4.76], [5.06, 10.61, 6.4], [2.07, 9.44, 3.07], [2.99, 3.2, 4.43], [9.44, 2.23, 7.47], [0.96, 7.06, 9.56], [4.11, 2.14, 6.63], [10.34, 10.67, 7.17], [8.6, 9.25, 2.35], [1.4, 1.03, 2.96], [2.48, 3.51, 1.96], [8.25, 1.77, 5.14], [9.87, 5.0, 2.3], [2.49, 10.65, 9.87], [7.18, 3.34, 6.98], [3.72, 5.34, 2.82], [9.04, 2.64, 0.26], [10.15, 6.16, 4.44], [4.8, 9.39, 10.68], [4.35, 1.14, 0.32], [10.25, 6.86, 0.73], [1.17, 6.57, 7.01], [8.66, 5.25, 0.18], [7.36, 2.69, 3.07], [6.68, 3.6, 0.97], [6.58, 7.99, 3.61], [7.66, 7.56, 8.93], [4.58, 8.87, 7.92], [7.42, 0.35, 3.47], [2.41, 8.61, 6.93], [2.62, 2.77, 9.82], [5.34, 3.25, 8.38], [4.51, 4.48, 6.51], [1.98, 4.69, 8.63], [1.62, 8.22, 1.08], [4.92, 9.85, 2.18], [0.21, 8.43, 6.0], [3.56, 0.49, 4.43]], "Si": [[7.49, 6.98, 7.48], [1.85, 6.26, 8.44], [4.03, 10.77, 10.22], [7.95, 3.83, 10.85], [10.69, 1.26, 7.8], [0.91, 7.0, 0.31], [6.56, 7.14, 4.94], [3.74, 3.71, 3.15], [8.55, 2.82, 6.28], [7.47, 8.07, 2.24], [10.53, 2.27, 10.57], [2.26, 5.16, 2.09], [4.67, 1.03, 5.51], [10.72, 9.99, 5.76], [2.12, 10.82, 3.95], [9.0, 5.61, 5.45], [8.85, 10.54, 3.28]]}}, "density": {"method": "The volume that VASP's r²SCAN+rVV10 gave after the learned potential's quench.", "known_error": "It was 4% from the measured density (root mean square) in 45 oxide glasses and dense films.", "g_per_cm3": 2.14}, "thermal_conductivity": {"method": "Calculated by the harmonic theory of Allen and Feldman, in r²SCAN+rVV10 without spin, by our plane-wave PAW DFT code. That relaxed the cell's atoms again at its volume, to 0.003 eV/Å, and found its force constants by perturbation theory, at 500 eV and Γ. They were interpolated to 4×4×4 wavevectors, with the long-ranged forces of the Born charges. A mode's diffusivity sums its couplings to the others by the heat flux, and we gave that sum's delta function a Gaussian's standard deviation of 1.6 meV, which is four spacings of the lower half of the modes. The modes have Bose–Einstein statistics, and the structure is frozen at every temperature. Anharmonicity, the long free paths of sound waves, any electrons' heat and a film's interfaces are left out.", "known_error": "It usually reads low, and it failed its check on films. For about 55 bulk oxide glasses at room temperature, it gave a median 0.8 of the measured value, and 0.65 to 1.1 for eight in ten. About a quarter of those were measured as diffusivities, which we multiplied by our own heat capacities. For 19 oxide and nitride films the median was 0.8 too, but that range was 0.5 to 1.6, and it predicted the changes between one laboratory's films no better than assuming none. In–Zn and In–Ga–Zn oxides read 0.45 to 0.75, and no oxide of Hf or Zr could be checked. Other temperatures are nearly unchecked, and the cold values can be much lower still, as Si₃N₄'s was at 100 K.", "at_300_k_w_per_m_k": 0.801, "along_x_y_and_z_at_300_k_w_per_m_k": [0.776, 0.707, 0.92], "by_temperature_w_per_m_k": {"100 K": 0.39, "150 K": 0.544, "200 K": 0.655, "250 K": 0.738, "300 K": 0.801, "400 K": 0.889, "500 K": 0.946, "600 K": 0.984}}, "dielectric_response": {"method": "Perturbation theory in r²SCAN+rVV10 by our DFT code, on a shifted 2×2×2 mesh, with the ions' part from the harmonic modes at Γ. One soft mode can dominate that part in a cell.", "known_error": "These weren't themselves checked against measurements. In 356 oxide cells both constants were a median 2% above those of a method in VASP, whose static constant erred by about 25% against measured oxides. That one was 1.6 to 1.8 times too high for five of nine films with much La or Zr, and only 0.4 to 0.6 of the four highest measured constants, those of Nb₂O₅, SrTa₂O₆, LaLuO₃ and a bismuth borate.", "electronic_dielectric_constant": 2.23, "static_dielectric_constant": 4.86, "mean_born_charges_e": {"B": 2.25, "Li": 1.04, "O": -1.58, "Si": 3.12}}, "run_times": ["r²SCAN+rVV10 relaxation, perturbation theory with a field and Allen–Feldman sums in our DFT code (101 atoms): 336 s on 16 vCPUs (AMD EPYC)."]}